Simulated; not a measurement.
{"formula": "Ti5WIn2", "space_group": "I4/mmm", "property": "altermagnetism and spin splitting", "method": {"name": "r²SCAN", "program": "dft", "known_error": "Its classing of a given order agreed with a second analysis for all 137 antiferromagnets in our tests, so it is as sure as the calculated order and structure."}, "notes": ["The values leave out spin–orbit coupling.", "The remaining notes are on the crystal's structure and ground state.", "r²SCAN can give a metal moments that are too large, or that the real one lacks, and can choose the wrong order."], "values": {"is_altermagnet": false, "largest_spin_moment_within_a_sphere_μB": 1.08}, "structure": {"cell": {"a": 4.693, "c": 12.91}, "sites": [["Ti", "2a", 0, 0, 0], ["Ti", "8g", 0, 0.5, 0.1132], ["W", "2b", 0, 0, 0.5], ["In", "4e", 0, 0, 0.2504]], "relaxed_in": "r²SCAN", "starting_structure": "a calculated one from the Alexandria database"}, "ground_state": {"method": "r²SCAN", "program": "dft", "energy_above_hull_meV_per_atom": 14, "magnetic_order": "antiferromagnetic"}, "notes_on_the_results": {"notes": ["In the calculated order, spins are opposed in all of the Ti1–Ti1 pairs at 4.69 Å and in none at 6.64 Å. An element's sites are numbered as they come in the structure. The real crystal's pattern can be another.", "It isn't an altermagnet, since a translation takes one spin's atoms to the other's, which makes the two spins' bands the same at every k-point. None of the orders that were searched is one."]}}